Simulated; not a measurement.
{"formula": "Cs2B6H6", "space_group": "Fm-3m", "property": "spin–orbit splittings at the band edges", "method": {"name": "r²SCAN with spin–orbit coupling", "program": "dft", "known_error": "In our tests on 11 semiconductors with no atom heavier than tellurium, r²SCAN's split-off energies were typically 5% under the measured ones (in Carrier and Wei, arXiv:cond-mat/0403409), while its gaps are usually too narrow, and its spin splittings have had only one test against measurement (Sakano et al., arXiv:1205.3005)."}, "notes": ["The bands, and so the gap, were made self-consistent with spin–orbit coupling, with no atom moved.", "The crystal has an inversion, which with time reversal keeps every level twofold, so no band's spins are split.", "The remaining notes are on the crystal's structure and ground state.", "The gap in r²SCAN is typically 20 to 30% too narrow, by our tests."], "structure": {"cell": {"a": 9.575}, "sites": [["Cs", "8c", 0.25, 0.25, 0.25], ["B", "24e", 0.1273, 0, 0], ["H", "24e", 0.2531, 0, 0]], "relaxed_in": "r²SCAN", "starting_structure": "a measured one from the Crystallography Open Database"}, "values": {"r²SCAN_gap_without_the_coupling_eV": 4.57, "r²SCAN_gap_with_the_coupling_eV": 4.54, "valence_top_at": "Γ", "conduction_bottom_at": "X", "valence_split_off_energy_eV": 0.1, "valence_spin_splitting_meV": 0, "valence_spin_splitting_coefficient_α_eV_Å": 0, "conduction_spin_splitting_meV": 0, "conduction_spin_splitting_coefficient_α_eV_Å": 0}, "ground_state": {"method": "r²SCAN", "program": "dft", "energy_above_hull_meV_per_atom": 28, "magnetic_order": "none"}, "notes_on_the_results": {"notes": ["Without the coupling, the valence edge at Γ is a threefold level. With it, the edge there is fourfold, counting spins, and a twofold level lies 103 meV lower, which is the split-off energy.", "Without the coupling, the conduction edge isn't a threefold level that lies clear of the other bands, so it gets no split-off energy."]}, "run_times": {"this_property": ["r²SCAN+SOC single point with band energies (14 atoms, 4×4×4 k-mesh, with a search for the band edges over many further k-points): 6 s on 16 vCPUs (AMD EPYC)."]}}